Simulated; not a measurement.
{"formula": "NaBrO2·3H2O", "space_group": "P-1", "property": "orbital make-up of the electronic states", "method": {"name": "r²SCAN+rVV10, with Löwdin's projections of the states", "program": "our DFT code", "known_error": "In our tests on 61 crystals, our DFT code and VASP agreed within 0.05 eV on a centre and 1 point on a share nine times in ten, but another choice of orbitals often changes a share by 10 to 60% of itself, and typically moves a centre by 0.1 eV, or by 0.3 for an early metal's d and 0.7 for a metal's p."}, "notes": ["Our DFT code projects the states on free atoms' orbitals, made orthogonal by Löwdin's method, and our own script averages over energy, so counts and shares are approximate.", "A shell's centre is the mean energy of the middle 80% of its filled states, over all its element's atoms, and its marks are the means around their 10% and 90% points. Its count includes its share of the bonds, so a formally empty shell has one too.", "What a shell has below the lowest energy that is counted, as in the 2s bands of N, O and F, is left out, so its count can be short.", "Energies are from the valence-band top, and states are counted down to −12 eV. A shell may have gaps between its marks, so its centre is a mean and needn't be a level. Weight in a distant band can pull a mark far out, and the centre too.", "The shares of the highest filled and the lowest empty state are means over any states that are degenerate with them. Those within 0.3 eV can differ, since a flatter band nearby can outweigh that state.", "The rest of the states lies in shells that aren't named, such as most elements' outer s, or in no orbital, as between the atoms. Most metals' empty p shells aren't projected on, so their neighbours' counts and shares take in part of that weight.", "These states are calculated without spin–orbit coupling, which would split Br 4p.", "The remaining notes are on the crystal's structure and ground state.", "The gap in r²SCAN+rVV10 is typically 20 to 30% too narrow, by our tests."], "values": {"filled_shells": {"H 1s": {"electrons_per_atom": 0.4, "centre_eV": -7.51, "lower_mark_eV": -8.4, "upper_mark_eV": -4.6}, "Br 4p": {"electrons_per_atom": 3.6, "centre_eV": -4.8, "lower_mark_eV": -6.7, "upper_mark_eV": -0.2}, "O 2p": {"electrons_per_atom": 4.9, "centre_eV": -3.86, "lower_mark_eV": -7.8, "upper_mark_eV": -1.7}}, "shares_within_0.3_eV_of_the_valence_band_top_percent": {"O 2p": 59, "Br 4p": 38, "H 1s": 1, "the rest": 2}, "shares_within_0.3_eV_of_the_conduction_band_bottom_percent": {"Br 4p": 41, "O 2p": 38, "H 1s": 4, "the rest": 17}, "shares_of_the_highest_filled_state_percent": {"O 2p": 59, "Br 4p": 39, "H 1s": 1, "the rest": 1}, "shares_of_the_lowest_empty_state_percent": {"O 2p": 39, "Br 4p": 38, "H 1s": 5, "the rest": 18}}, "structure": {"cell": {"a": 5.262, "b": 6.392, "c": 8.77, "alpha": 72.18, "beta": 86.57, "gamma": 69.93}, "sites": [["Na", "2i", 0.2313, 0.0455, 0.0993], ["H", "2i", 0.0929, 0.9233, 0.6491], ["H", "2i", 0.1197, 0.8264, 0.4326], ["H", "2i", 0.2009, 0.1712, 0.7613], ["H", "2i", 0.2412, 0.5947, 0.0635], ["H", "2i", 0.3036, 0.3721, 0.7611], ["H", "2i", 0.3646, 0.7283, 0.9167], ["Br", "2i", 0.3728, 0.3376, 0.3804], ["O", "2i", 0.0097, 0.9259, 0.3336], ["O", "2i", 0.2181, 0.7523, 0.99], ["O", "2i", 0.3005, 0.6521, 0.6168], ["O", "2i", 0.3184, 0.2116, 0.8216], ["O", "2i", 0.3235, 0.3185, 0.1934]], "relaxed_in": "r²SCAN+rVV10", "starting_structure": "a calculated one from the Materials Project"}, "ground_state": {"method": "r²SCAN+rVV10", "program": "our DFT code", "energy_above_hull_meV_per_atom": 70, "magnetic_order": "none"}, "run_times": {"this_property": ["Our DFT code, r²SCAN+rVV10 single point with density of states (26 atoms, 75 k-points, 770-point k-mesh for the density of states): 50 s on 16 vCPUs (AMD EPYC)."]}}